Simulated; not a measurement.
{"formula": "MnGeO3", "space_group": "C2/c", "property": "surface energy and band edges", "of": {"face": "(0 1 0)", "termination": "2 O, with Mn at 0.13 Å beneath it as cut"}, "method": {"name": "r²SCAN+U (U = 1.7 eV on Mn) on a slab, with HSE06 for the band edges that are marked so", "program": "dft", "known_error": "Magnets with a gap are untested, and on ten faces of other crystals ionisation energies were on average 0.8 eV too low in r²SCAN and 0.4 eV off in HSE06, and up to 1.7 and 1.1 too low. No slab in those tests had a U."}, "notes": ["The slab was started in the crystal's magnetic order, and no other was tried at the face.", "The moments are sizes, for each element's outermost atoms, however deep those lie. Each is within a sphere whose radius is about 0.4 of its atom's shortest bond, so a change in that bond at the face changes the value by that alone.", "The cut breaks 15.6 Mn–O (2.14 to 2.22 Å) bonds per nm², for the two new faces together.", "With a U, the d or f electrons at a face may have several states, and no other was sought.", "The slab is bare and stoichiometric. A learned potential (PET-OMat) chose its cut and starting positions, from which r²SCAN+U relaxed it, with its middle held. A reconstruction may have been missed.", "The remaining notes are on the crystal's structure and ground state.", "In our tests on oxides of divalent Mn or Ni, the gap in r²SCAN with a U was mostly too narrow, by up to 1.8 eV.", "r²SCAN+U can choose the wrong magnetic order, or give one to a crystal that really has none."], "structure": {"cell": {"a": 9.942, "b": 9.283, "c": 5.272, "beta": 101.61}, "sites": [["Mn", "4e", 0, 0.0955, 0.25], ["Mn", "4e", 0, 0.7239, 0.25], ["Ge", "8f", 0.2018, 0.4082, 0.2823], ["O", "8f", 0.1194, 0.0918, 0.6421], ["O", "8f", 0.1198, 0.2617, 0.1233], ["O", "8f", 0.1434, 0.4376, 0.5807]], "relaxed_in": "r²SCAN+U (U = 1.7 eV on Mn)", "starting_structure": "a calculated one from the Materials Project", "slab": {"atoms": 100, "thickness_A": 23.2, "surface_cell": {"a": 5.27, "b": 9.94, "gamma": 78.4}}}, "values": {"surface_energy_J_per_m2": 0.8, "ionisation_energy_eV": 5.69, "electron_affinity_eV": 4.04, "ionisation_energy_hse06_eV": 6.31, "electron_affinity_hse06_eV": 3.69, "gap_at_face_eV": 1.64, "tensile_surface_stress_averaged_over_directions_N_per_m": 1.4, "outer_atoms_move_out_from_slab_middle_A": {"O": -0.06}, "moment_within_spheres_of_topmost_atoms_μB": {"Mn": 4.04}, "their_moment_within_spheres_in_the_crystal_μB": {"Mn": 4.18}}, "ground_state": {"method": "r²SCAN+U", "program": "dft", "energy_above_hull_meV_per_atom": 0, "magnetic_order": "antiferromagnetic"}, "run_times": {"this_property": ["The learned potential PET-OMat, first guess at the structure, which DFT may not use (20 atoms): 8 s on 4 vCPUs (Intel Xeon).", "The learned potential PET-OMat, screening and relaxations of candidate slabs, 4 runs: from 78 s (at most 96 atoms, 1 face) to 8.2 min (at most 96 atoms, 13 faces) on 16 vCPUs (AMD EPYC), summing to 19 min.", "r²SCAN+U relaxation in a fixed cell, 6 runs (spin-polarised, cell with vacuum): from 44 s (40 atoms, 12 k-points, 4 steps) to 2.3 min (100 atoms, 8 k-points, 3 steps) on 16 vCPUs (AMD EPYC), summing to 7.8 min.", "r²SCAN+U single point, 10 runs (spin-polarised): from 15 s (20 atoms, 72 k-points) to 99 s (100 atoms, 12 k-points, cell with vacuum) on 16 vCPUs (AMD EPYC), summing to 6.0 min.", "r²SCAN+U single point, 2 runs (20 atoms, spin-polarised): 25 s (45 k-points) and 42 s (48 k-points) on 4 vCPUs (AMD EPYC).", "r²SCAN+U single point with band energies, 3 runs (spin-polarised, cell with vacuum): from 93 s (60 atoms, 9 k-points, bands at 20 k-points) to 5.5 min (100 atoms, 12 k-points, bands at 22 k-points) on 16 vCPUs (AMD EPYC), summing to 9.2 min.", "r²SCAN+U single point with band energies (20 atoms, 36 k-points, bands at 1 k-point, spin-polarised): 25 s on 4 vCPUs (AMD EPYC).", "HSE06 single point with band energies (20 atoms, 36 k-points, bands at 1 k-point, spin-polarised): 59 s on 16 vCPUs (AMD EPYC).", "HSE06 single point, 3 runs (spin-polarised, cell with vacuum): from 63 s (40 atoms, 4 k-points) to 2.6 min (60 atoms, 6 k-points) on 16 vCPUs (AMD EPYC), summing to 5.4 min.", "Together these used 13 vCPU-hours.", "These runs were for 3 cuts of its faces together."]}}